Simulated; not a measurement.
{"formula": "Tl2Rh2US6", "space_group": "C2/m", "property": "refractive index and optical absorption", "method": {"name": "r²SCAN by independent particles, moved to HSE06's gap, without excitons, local fields, phonons or spin–orbit coupling", "program": "dft", "known_error": "In our test on PbTe, whose gap spin–orbit coupling nearly closes, this method falsely made it a solar cell of 28% efficiency."}, "notes": ["Spin–orbit coupling, which is left out, splits a partly filled f shell, and may change the gap and this spectrum markedly.", "The onsets share the error of HSE06's gap. We have no test on such magnets, and in our tests on four magnetic dioxides of actinides HSE06 missed the measured gap by 0.3 eV on average.", "The remaining notes are on the crystal's structure and ground state.", "A partly filled 5f shell has several states in r²SCAN, and a calculation can end in one that is up to 0.1 eV per atom above the lowest, with another gap and another ranking of the magnetic orders.", "The ground state's moments on uranium are the spins alone, without the orbital moments that spin–orbit coupling brings. The real moments on uranium, and their order, may be quite different, or they may vanish.", "r²SCAN puts the filled 5f levels of uranium too high and the empty ones too low, so the real gap may be much wider than r²SCAN's.", "r²SCAN can choose the wrong magnetic order, or give one to a crystal that really has none."], "caution": "Some of these results are doubtful; see the notes after them.", "structure": {"cell": {"a": 6.13, "b": 10.824, "c": 7.907, "beta": 103.58}, "sites": [["Tl", "4g", 0, 0.1554, 0], ["Rh", "4h", 0, 0.3343, 0.5], ["U", "2c", 0, 0, 0.5], ["S", "4i", 0.315, 0, 0.3171], ["S", "8j", 0.2361, 0.1836, 0.6825]], "relaxed_in": "r²SCAN", "starting_structure": "a calculated one from the Alexandria database"}, "values": {"refractive_index_at_long_wavelengths": 3.27, "electronic_permittivity": 10.7, "refractive_index_at_589_nm": 3.33, "refractive_index_at_589_nm_by_polarisation": {"at 21° from a": 3.08, "at 29° from c": 3.42, "at 25° from b": 3.5}, "birefringence_at_long_wavelengths": 0.22, "birefringence_at_589_nm": 0.42, "abbe_number": null, "onset_of_direct_absorption_at_1_per_μm_eV": 1.36, "onset_above_band_gap_eV": 0.1, "onset_of_direct_absorption_at_10_per_μm_eV": 1.51, "direct_absorption_at_589_nm_per_μm": 10, "efficiency_of_an_ideal_solar_cell_0.5_μm_thick_by_direct_absorption_percent": 30.5}, "ground_state": {"method": "r²SCAN", "program": "dft", "energy_above_hull_meV_per_atom": 30, "magnetic_order": "antiferromagnetic"}, "notes_on_the_results": {"notes": ["Spin–orbit coupling takes much of r²SCAN's gap, so this spectrum, which lacks it, may be far from the real one.", "Every transition is moved up by 1.17 eV, which makes the least direct gap 1.34 eV, as in HSE06. The band gap in HSE06 is 1.26 eV, and without phonons nothing is absorbed between the two.", "The transition across r²SCAN's least direct gap is weak: its Kane energy 2|p|²/m is 0.01 eV, as a mean over polarisations. The first transition at that point whose mean Kane energy is 1 eV or more lies 2.50 eV higher.", "The polarisations' onsets lie close together: their spread, from where one reaches 1 per μm to where all do, is 0.07 eV.", "Up to 8 eV, the mean ε₂, smoothed by 0.1 eV, has peaks of 6.5 at 1.7 eV and 11 at 4.4 eV.", "Light of 589 nm lies above the direct gap, so the index there is the real part of a complex one, which we haven't tested and which can change fast with the wavelength. The mean index rises by 0.2627 from 656 to 486 nm, for an Abbe number of 8.9, which doesn't count, since the crystal absorbs at or near those wavelengths.", "Sunlight (AM1.5G) offers 37.0 mA/cm² above the band gap of 1.26 eV, of which a film 500 nm thick on a mirror, with no reflection at its front, absorbs 34.4 by direct transitions. With only the radiative loss of a perfect absorber with that gap, a film's efficiency would be 30.5%. That is as uncertain as the absorption near the edge.", "The shift exceeds the gap that it corrects, so the strength of the absorption near the edge is uncertain. Where that absorption is strong, the index is uncertain too, even at long wavelengths. In a magnet one shift for all transitions is crude, and those within an ion's own shell, which colour many such crystals, are missing. Its magnetic order, with its orbitals, has less symmetry than the given structure, and so adds to any difference between polarisations. Domains, or warmth, would average that part out. With Tl and uranium, spin–orbit coupling could lower the edge by anything from almost nothing to about 1.2 eV, and no value from this spectrum is corrected for that. If p, d or f levels of Tl and uranium form a band edge, spin–orbit coupling mixes them, which can brighten a weak or forbidden transition, though not one that parity forbids. r²SCAN misplaces the f levels of uranium, so the transitions from or to them are unreliable."]}, "run_times": {"this_property": ["HSE06 single point with band energies, 2 runs (22 atoms, 18 k-points, bands at 9 k-points, spin-polarised): 21 to 22 min each on 32 vCPUs (Intel Xeon).", "PBEsol+U single point, 2 runs (22 atoms, 8 k-points, spin-polarised): 20 s to 9.5 min each on 4 vCPUs (Intel Xeon).", "PBEsol+U search for the lowest filling of the orbitals (22 atoms, 8 k-points, spin-polarised, light settings): 5.6 min on 4 vCPUs (Intel Xeon).", "r²SCAN single point with independent-particle optics, 2 runs (22 atoms, 192 k-points, spin-polarised): 7.5 min (1 k-point for the optics, 72 empty bands) and 1.7 h (139 empty bands, k·p interpolation between the k-points) on 16 vCPUs (Intel Xeon).", "Together these used 54 vCPU-hours."]}}